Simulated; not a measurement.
{"material": "amorphous In₆₂Sn₂₄W₁₄ oxide", "family": "amorphous oxide semiconductors", "design": {"base": "In", "second": "Sn", "second_percent": 24, "third": "W", "third_percent": 14, "fourth": null, "fourth_percent": 0}, "nominal_atomic_percent": {"In": 21.91, "O": 64.66, "Sn": 8.48, "W": 4.95}, "method": "One cell of this glass, which learned potentials quenched from the melt and DFT then relaxed. One cell's values scatter about the glass's. Springs kept the hot anions from pairing. So fast a quench leaves more disorder than a real glass has, and the composition may really crystallise or unmix. VASP then calculated the cells in r²SCAN+rVV10 at one k-point, without spin. A cell counts as relaxed if no force is over 0.15 eV/Å. A learned potential proposes how the ions follow a strain or a field, and directions in which it slides are pinned. That can leave one cell's modulus a fifth too high. The moduli are Voigt's averages, an upper bound. Neighbours are counted within 1.32 times the cation's usual distance to its three nearest anions, and their means are over the cations. The mean bond length averages each kind of bond's median. The formation energy is from the elements' crystals and molecules, whose runs had their own cutoff and k-meshes, with no correction. The electrons' responses are plain r²SCAN's. ε∞ is from our DFT code, by perturbation theory on a 3×3×3 mesh, with the cells as VASP had relaxed them. The ions' part of κ is VASP's, with Born charges from a finite field at one k-point. The spectrum is VASP's, of independent electrons on a 3×3×3 mesh, with the empty bands raised by HSE06's shift. Tauc's line is fitted where α is 30,000 to 200,000 per cm, and no gap is given where it ends well below the cells' lowest transitions. The index is at 633 nm, from our DFT code's ε∞, with that spectrum's dispersion.", "check_against_measurements": {"summary": "Against measurements on dense films and bulk glasses of oxides and oxynitrides, this method's mean error, and its root-mean-square error in a change, were: density 1% low and 5% (45 cases); Young's modulus 18% low and 21% (29 cases); index 1% high and 3% (34 cases); dielectric constant κ 3% low and 37% (76 cases); Tauc gap 13% low and 23% (31 cases, and 1 with no value). Over amorphous materials of all sorts, they were 1% high and 2% for 50 bond lengths, and 1% high and 13% for 53 coordination numbers. No formation energy or thermal conductivity was compared. Those cases had ε∞ from VASP's finite field at one k-point, so the index and κ with our DFT code's ε∞ haven't been compared with measurements.", "properties": {"density": {"bar": "met", "least_change_taken_as_resolved": "12%"}, "Young's modulus": {"bar": "missed, with an error in a change of 21% (23% among films), against a bar of 11% and 64% for predicting no change", "least_change_taken_as_resolved": "26%"}, "refractive index": {"bar": "missed, with an error in a change of 4.1% among films, against a bar of 3.5% and 19% for predicting no change", "least_change_taken_as_resolved": "7%"}, "dielectric constant κ": {"bar": "missed, with an error in a change of 37% (45% among films), against a bar of 15% and 90% for predicting no change", "least_change_taken_as_resolved": "57%"}, "mean bond length": {"bar": "missed, with an error in a change of 2.7% among films, against a bar of 2% and 22% for predicting no change", "least_change_taken_as_resolved": "4%"}, "mean coordination number": {"bar": "missed, with an error in a change of 13% (15% among films), against a bar of 10% and 69% for predicting no change", "least_change_taken_as_resolved": "17%"}}}, "atoms_in_the_cell": {"In": 22, "O": 66, "Sn": 9, "W": 5}, "density_g_per_cm3": 7.002, "youngs_modulus_gpa": 96.081, "mean_coordination": 5.833, "mean_bond_length_angstrom": 2.102, "formation_energy_ev_per_atom": -1.875, "static_dielectric_constant": 19.999, "refractive_index": 2.152, "tauc_gap_ev": 3.158, "bulk_modulus_gpa": 77.845, "shear_modulus_gpa": 37.117, "electronic_dielectric_constant": 4.409, "hse06_gap_between_levels_at_gamma_ev": 2.781, "failures": [], "structure_from_the_learned_potential": {"cubic_cell_side_angstrom": 11.002, "positions_angstrom": {"In": [[10.719, 8.12, 4.457], [4.765, 6.007, 10.132], [0.55, 8.267, 8.223], [8.606, 7.317, 7.785], [2.83, 3.255, 9.363], [10.543, 4.545, 7.729], [1.037, 9.194, 1.141], [5.927, 4.491, 7.432], [2.55, 6.665, 3.272], [2.076, 4.076, 1.565], [8.005, 4.631, 4.88], [9.596, 10.213, 6.412], [1.593, 6.161, 10.208], [8.527, 9.433, 2.657], [7.163, 8.04, 0.008], [4.779, 8.767, 2.092], [6.26, 9.665, 7.876], [10.136, 6.062, 1.706], [10.314, 2.556, 0.893], [6.952, 2.047, 2.241], [3.483, 9.106, 9.73], [2.943, 5.312, 6.616]], "O": [[9.27, 1.218, 2.022], [6.383, 5.837, 0.558], [9.931, 10.307, 4.221], [10.778, 2.451, 7.502], [8.127, 5.493, 2.537], [6.018, 0.266, 6.43], [7.718, 9.008, 6.51], [4.234, 10.704, 2.902], [7.305, 3.41, 6.417], [7.448, 3.392, 0.316], [1.387, 0.149, 2.356], [9.867, 4.466, 0.201], [10.377, 8.28, 2.149], [3.309, 2.468, 2.27], [10.328, 6.5, 8.51], [2.623, 8.573, 2.49], [4.905, 10.511, 9.157], [5.696, 3.966, 2.512], [0.984, 8.176, 10.264], [7.426, 0.108, 3.498], [6.161, 0.792, 0.842], [8.774, 1.04, 6.064], [0.513, 6.293, 3.888], [6.604, 5.401, 9.228], [5.004, 8.228, 0.043], [7.249, 8.23, 9.011], [3.249, 4.726, 10.933], [2.726, 10.24, 0.244], [8.659, 7.817, 4.149], [10.907, 10.646, 0.003], [2.534, 1.513, 4.912], [3.729, 10.112, 5.448], [5.512, 1.866, 4.068], [2.508, 4.51, 3.653], [4.609, 6.552, 2.427], [4.767, 8.294, 7.061], [3.492, 7.015, 5.162], [3.265, 7.108, 9.33], [6.351, 5.954, 4.295], [8.746, 4.175, 8.863], [5.705, 8.895, 4.265], [1.353, 2.435, 0.319], [9.905, 9.952, 8.58], [1.593, 9.031, 4.948], [2.448, 1.974, 7.699], [0.611, 0.146, 6.447], [1.887, 7.094, 6.959], [9.894, 4.878, 5.667], [3.861, 1.824, 10.473], [10.999, 3.972, 2.471], [7.344, 6.204, 6.54], [7.523, 0.315, 8.841], [5.977, 2.477, 8.545], [1.426, 3.965, 6.105], [4.433, 4.108, 5.716], [10.995, 2.267, 4.743], [4.076, 4.746, 8.308], [8.208, 2.927, 3.712], [1.283, 6.086, 1.288], [10.29, 8.281, 6.533], [6.899, 8.196, 2.04], [8.341, 9.896, 0.282], [8.707, 6.544, 10.939], [1.283, 4.595, 8.896], [9.387, 1.601, 10.169], [2.37, 9.36, 7.808]], "Sn": [[6.965, 7.683, 5.153], [2.729, 1.045, 1.003], [5.716, 1.129, 9.997], [9.333, 1.276, 4.048], [7.266, 1.622, 7.229], [0.384, 4.295, 4.407], [3.849, 2.95, 4.195], [5.62, 10.906, 4.491], [2.423, 10.58, 3.94]], "W": [[8.092, 4.795, 10.416], [1.121, 1.839, 6.496], [9.4, 10.829, 10.125], [6.249, 5.631, 2.406], [3.139, 8.501, 6.307]]}}, "structure_relaxed_by_dft": {"cubic_cell_side_angstrom": 10.972, "positions_angstrom": {"In": [[10.656, 8.099, 4.417], [4.75, 5.962, 10.112], [0.566, 8.257, 8.171], [8.597, 7.304, 7.764], [2.801, 3.189, 9.402], [10.494, 4.527, 7.728], [1.03, 9.18, 1.137], [5.921, 4.482, 7.409], [2.501, 6.641, 3.24], [2.048, 4.056, 1.564], [7.985, 4.65, 4.853], [9.578, 10.182, 6.387], [1.598, 6.153, 10.154], [8.46, 9.41, 2.623], [7.117, 7.999, 10.96], [4.728, 8.762, 2.073], [6.226, 9.653, 7.85], [10.088, 6.043, 1.704], [10.319, 2.506, 0.884], [6.933, 2.069, 2.237], [3.448, 9.063, 9.693], [2.873, 5.263, 6.781]], "O": [[9.235, 1.19, 2.007], [6.364, 5.766, 0.547], [9.918, 10.275, 4.202], [10.747, 2.437, 7.505], [8.104, 5.481, 2.547], [6.005, 0.297, 6.421], [7.696, 9.017, 6.485], [4.159, 10.733, 2.85], [7.263, 3.397, 6.355], [7.394, 3.343, 0.311], [1.359, 0.184, 2.355], [9.831, 4.426, 0.202], [10.329, 8.266, 2.133], [3.313, 2.496, 2.293], [10.323, 6.484, 8.519], [2.592, 8.546, 2.476], [4.9, 10.478, 9.171], [5.665, 3.977, 2.564], [1.074, 8.191, 10.207], [7.392, 0.111, 3.505], [6.15, 0.76, 0.88], [8.768, 1.045, 6.057], [0.449, 6.256, 3.839], [6.62, 5.411, 9.185], [4.951, 8.174, 0.034], [7.224, 8.215, 8.97], [3.211, 4.72, 10.922], [2.733, 10.214, 0.253], [8.585, 7.811, 4.127], [10.859, 10.59, 0.002], [2.536, 1.554, 4.92], [3.722, 10.12, 5.413], [5.487, 1.885, 4.076], [2.481, 4.518, 3.648], [4.558, 6.533, 2.378], [4.818, 8.269, 6.933], [3.478, 7.004, 5.1], [3.282, 7.052, 9.217], [6.288, 5.98, 4.29], [8.712, 4.103, 8.835], [5.675, 8.905, 4.196], [1.399, 2.393, 0.289], [9.892, 9.9, 8.551], [1.586, 9.006, 4.935], [2.447, 1.928, 7.726], [0.629, 0.126, 6.414], [1.858, 7.071, 6.887], [9.876, 4.85, 5.67], [3.916, 1.826, 10.503], [0.008, 3.912, 2.456], [7.333, 6.195, 6.517], [7.536, 0.295, 8.832], [6.01, 2.475, 8.55], [1.443, 3.902, 6.075], [4.394, 4.158, 5.751], [10.966, 2.239, 4.733], [4.104, 4.644, 8.369], [8.203, 2.932, 3.698], [1.242, 6.077, 1.255], [10.254, 8.233, 6.498], [6.841, 8.112, 2.021], [8.301, 9.845, 0.293], [8.672, 6.507, 10.905], [1.356, 4.615, 8.764], [9.381, 1.595, 10.13], [2.405, 9.32, 7.753]], "Sn": [[6.898, 7.7, 5.161], [2.817, 1.02, 1.067], [5.746, 1.121, 9.996], [9.303, 1.267, 4.034], [7.276, 1.631, 7.22], [0.383, 4.261, 4.395], [3.852, 3.007, 4.21], [5.574, 10.904, 4.483], [2.37, 10.614, 3.963]], "W": [[8.055, 4.754, 10.386], [1.132, 1.83, 6.498], [9.35, 10.789, 10.088], [6.211, 5.654, 2.412], [3.141, 8.46, 6.227]]}}, "run_times": ["r²SCAN response to a field in our DFT code, 4 runs (99 to 102 atoms): 30 to 40 s each on one H100."]}